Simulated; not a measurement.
{"material": "Pd(001) on TaN-ended TaN(10−11) (tungsten carbide structure)", "family": "metal films on ceramics with which they would react", "design": {"metal": "Pd(001)", "substrate": "theta-TaN(10-11):TaN"}, "interface": "Pd(001) on TaN-ended TaN(10−11) (tungsten carbide structure)", "metal_structure": "fcc", "model": "A clean film on a clean face, at 0 K. It is strained to a common cell with at least six of its atoms to a layer, and never to a smaller one or a multiple of that, even where the two lattices match, so it usually meets the face at many different sites. The work of adhesion is the work to part them, or twice the metal's surface energy if that is less. The contact angle follows from it by the Young–Dupré equation.", "method": "r²SCAN+rVV10 with PAW at 450 eV, in the DFT code. The learned potential PET-MAD searched for the face's reconstruction and the film's placing, and DFT relaxed the lowest that it found, with the ceramic's lower half held and the film's outer layers rigid. There is no dipole correction. Each material's crystal and surface energy, and an insulator's band edges, were calculated once beforehand, and aren't among this design's timed runs.", "check_against_measurements": {"summary": "This method failed its check. On 45 pairs that would react, changes in the work of adhesion were 1.3 J/m² from those of liquid drops, mostly read at second hand, where 0.45 was allowed and predicting none gives 0.94. Under half of the large changes had the right sign. The drops' works were divided by 0.78, for temperature. A real drop lies on the products of its reaction, while this film lies on the unreacted crystal. The angle was not scored, and the height and any barrier are unchecked.", "properties": {}}, "warnings": ["This face's ending names its highest atoms, or an ionic crystal's highest cation, which needn't make up its whole outer plane."], "work_of_adhesion_J_per_m2": 3.86, "work_to_part_J_per_m2": 3.86, "work_to_part_before_sides_relax_J_per_m2": 4.08, "work_to_part_by_PET_MAD_J_per_m2": 3.13, "contact_angle_degrees": 33, "metal_surface_energy_J_per_m2": 2.1, "ceramic_surface_energy_mean_of_both_faces_J_per_m2": 3.71, "first_layer_above_highest_ceramic_atom_angstrom": 2.03, "first_layer_to_nearest_ceramic_atom": {"Pd–N": {"least_angstrom": 2.11, "mean_angstrom": 2.41}, "Pd–Ta": {"least_angstrom": 2.61, "mean_angstrom": 2.69}}, "in_the_top_angstrom_of_a_cell_of_the_bare_face": "1 N and 1 Ta", "area_angstrom2": 90.0, "film_principal_strains": [-0.0018, -0.0082], "angle_as_laid_between_film_shortest_in_plane_bond_and_face_shortest_repeat_degrees": 20.5, "k_mesh": [3, 3, 1], "crystals": ["TaN is indexed in P-6m2, with a = 2.930 Å, c = 2.880 Å, as DFT relaxed it. It started from the Crystallography Open Database's entry 1538016, which PET-MAD relaxed first."], "structure_relaxed_by_PET_MAD": {"cell_angstrom": [[6.127, 5.474, 0.0], [-7.242, 8.212, 0.0], [0.0, 0.0, 26.819]], "elements": ["N", "N", "N", "N", "N", "N", "N", "N", "Ta", "Ta", "Ta", "Ta", "Ta", "Ta", "Ta", "Ta", "N", "N", "N", "N", "N", "N", "N", "N", "Ta", "Ta", "Ta", "Ta", "Ta", "Ta", "Ta", "Ta", "N", "N", "N", "N", "N", "N", "N", "N", "Ta", "Ta", "Ta", "Ta", "Ta", "Ta", "Ta", "Ta", "N", "N", "N", "N", "N", "N", "N", "N", "Ta", "Ta", "Ta", "Ta", "Ta", "Ta", "Ta", "Ta", "N", "N", "N", "N", "N", "N", "N", "N", "Ta", "Ta", "Ta", "Ta", "Ta", "Ta", "Ta", "Ta", "Pd", "Pd", "Pd", "Pd", "Pd", "Pd", "Pd", "Pd", "Pd", "Pd", "Pd", "Pd", "Pd", "Pd", "Pd", "Pd", "Pd", "Pd", "Pd", "Pd", "Pd", "Pd", "Pd", "Pd", "Pd", "Pd", "Pd", "Pd", "Pd", "Pd", "Pd", "Pd", "Pd", "Pd", "Pd", "Pd", "Pd", "Pd", "Pd", "Pd", "Pd", "Pd", "Pd", "Pd", "Pd", "Pd", "Pd", "Pd"], "positions_angstrom": [[-2.151, 8.578, 13.281], [0.912, 11.323, 13.256], [-1.1, 5.855, 13.269], [1.982, 8.6, 13.274], [-0.039, 3.114, 13.273], [3.012, 5.851, 13.281], [-6.255, 8.577, 13.284], [-3.192, 11.317, 13.269], [0.026, 9.401, 13.184], [-3.045, 6.669, 13.18], [1.077, 6.687, 13.167], [-1.975, 3.931, 13.179], [2.121, 3.933, 13.191], [-0.949, 1.204, 13.158], [-4.089, 9.407, 13.16], [-1.028, 12.139, 13.198], [-1.032, 10.581, 11.518], [-4.1, 7.844, 11.514], [0.015, 7.855, 11.518], [-3.045, 5.109, 11.516], [1.064, 5.107, 11.519], [-2.0, 2.382, 11.513], [2.104, 2.376, 11.511], [5.167, 5.103, 11.52], [-2.033, 8.632, 11.189], [-5.091, 5.901, 11.182], [-0.982, 5.903, 11.186], [2.087, 8.64, 11.186], [0.072, 3.165, 11.182], [3.121, 5.901, 11.188], [-6.144, 8.633, 11.189], [-3.068, 11.376, 11.183], [-3.038, 9.817, 9.589], [-6.101, 7.08, 9.589], [-1.992, 7.079, 9.589], [1.07, 9.818, 9.588], [-0.946, 4.345, 9.589], [2.116, 7.079, 9.589], [0.097, 1.604, 9.589], [3.162, 4.345, 9.59], [-0.974, 10.604, 9.279], [-4.038, 7.867, 9.279], [0.07, 7.867, 9.279], [-2.993, 5.13, 9.279], [1.115, 5.13, 9.279], [-1.948, 2.392, 9.279], [2.16, 2.392, 9.279], [5.224, 5.13, 9.279], [-0.923, 9.055, 7.664], [-3.987, 6.318, 7.664], [0.121, 6.318, 7.664], [-2.942, 3.58, 7.664], [1.166, 3.58, 7.664], [4.23, 6.318, 7.664], [-5.032, 9.055, 7.664], [-1.968, 11.792, 7.664], [-2.988, 9.835, 7.373], [-6.052, 7.097, 7.373], [-1.943, 7.097, 7.373], [1.12, 9.835, 7.373], [-0.899, 4.36, 7.373], [2.165, 7.097, 7.373], [0.146, 1.623, 7.373], [3.21, 4.36, 7.373], [-2.902, 8.299, 5.837], [0.161, 11.036, 5.837], [-1.858, 5.562, 5.837], [1.206, 8.299, 5.837], [-0.813, 2.825, 5.837], [2.251, 5.562, 5.837], [-7.011, 8.299, 5.837], [-3.947, 11.036, 5.837], [-0.903, 9.062, 5.5], [-3.967, 6.325, 5.5], [0.141, 6.325, 5.5], [-2.922, 3.588, 5.5], [1.186, 3.588, 5.5], [4.25, 6.325, 5.5], [-5.012, 9.062, 5.5], [-1.948, 11.799, 5.5], [2.916, 13.742, 15.432], [4.634, 11.56, 15.376], [6.462, 9.538, 15.242], [1.097, 15.807, 15.414], [0.924, 11.899, 15.301], [2.534, 9.728, 15.242], [4.394, 7.749, 15.43], [-0.911, 13.973, 15.404], [4.955, 15.588, 15.391], [6.602, 13.404, 15.463], [8.528, 11.397, 15.395], [3.17, 17.601, 15.262], [3.022, 15.663, 17.409], [4.787, 13.549, 17.426], [6.606, 11.44, 17.376], [8.438, 9.466, 17.383], [1.0, 13.788, 17.391], [2.766, 11.693, 17.363], [4.544, 9.662, 17.384], [6.392, 7.652, 17.404], [-1.049, 11.985, 17.372], [0.719, 9.915, 17.4], [2.501, 7.841, 17.404], [4.372, 5.777, 17.377], [2.887, 13.666, 19.373], [4.698, 11.613, 19.373], [6.508, 9.56, 19.373], [1.076, 15.719, 19.373], [0.845, 11.841, 19.373], [2.655, 9.788, 19.373], [4.466, 7.735, 19.373], [-0.966, 13.894, 19.373], [4.93, 15.49, 19.373], [6.74, 13.438, 19.373], [8.551, 11.385, 19.373], [3.119, 17.543, 19.373], [3.003, 15.604, 21.319], [4.814, 13.552, 21.319], [6.624, 11.499, 21.319], [8.435, 9.446, 21.319], [0.961, 13.78, 21.319], [2.771, 11.727, 21.319], [4.582, 9.674, 21.319], [6.392, 7.621, 21.319], [-1.082, 11.955, 21.319], [0.729, 9.902, 21.319], [2.539, 7.849, 21.319], [4.35, 5.796, 21.319]]}, "structure_relaxed_by_DFT": {"cell_angstrom": [[6.127, 5.474, 0.0], [-7.242, 8.212, 0.0], [0.0, 0.0, 26.819]], "elements": ["N", "N", "N", "N", "N", "N", "N", "N", "Ta", "Ta", "Ta", "Ta", "Ta", "Ta", "Ta", "Ta", "N", "N", "N", "N", "N", "N", "N", "N", "Ta", "Ta", "Ta", "Ta", "Ta", "Ta", "Ta", "Ta", "N", "N", "N", "N", "N", "N", "N", "N", "Ta", "Ta", "Ta", "Ta", "Ta", "Ta", "Ta", "Ta", "N", "N", "N", "N", "N", "N", "N", "N", "Ta", "Ta", "Ta", "Ta", "Ta", "Ta", "Ta", "Ta", "N", "N", "N", "N", "N", "N", "N", "N", "Ta", "Ta", "Ta", "Ta", "Ta", "Ta", "Ta", "Ta", "Pd", "Pd", "Pd", "Pd", "Pd", "Pd", "Pd", "Pd", "Pd", "Pd", "Pd", "Pd", "Pd", "Pd", "Pd", "Pd", "Pd", "Pd", "Pd", "Pd", "Pd", "Pd", "Pd", "Pd", "Pd", "Pd", "Pd", "Pd", "Pd", "Pd", "Pd", "Pd", "Pd", "Pd", "Pd", "Pd", "Pd", "Pd", "Pd", "Pd", "Pd", "Pd", "Pd", "Pd", "Pd", "Pd", "Pd", "Pd"], "positions_angstrom": [[-2.187, 8.567, 13.285], [0.904, 11.299, 13.259], [-1.117, 5.832, 13.263], [1.955, 8.588, 13.272], [-0.05, 3.1, 13.264], [2.99, 5.838, 13.272], [-6.284, 8.567, 13.282], [-3.194, 11.3, 13.261], [0.042, 9.408, 13.136], [-3.025, 6.66, 13.153], [1.089, 6.689, 13.136], [-1.956, 3.932, 13.138], [2.15, 3.933, 13.16], [-0.935, 1.214, 13.119], [-4.076, 9.418, 13.119], [-0.999, 12.132, 13.166], [-1.026, 10.578, 11.515], [-4.097, 7.843, 11.516], [0.015, 7.851, 11.516], [-3.044, 5.103, 11.511], [1.066, 5.106, 11.518], [-1.998, 2.38, 11.511], [2.11, 2.376, 11.511], [5.17, 5.104, 11.519], [-2.031, 8.63, 11.19], [-5.088, 5.899, 11.176], [-0.98, 5.901, 11.18], [2.086, 8.64, 11.182], [0.074, 3.167, 11.176], [3.126, 5.898, 11.183], [-6.14, 8.631, 11.187], [-3.064, 11.375, 11.175], [-3.032, 9.816, 9.59], [-6.098, 7.082, 9.591], [-1.989, 7.081, 9.591], [1.075, 9.818, 9.59], [-0.943, 4.346, 9.59], [2.121, 7.079, 9.59], [0.103, 1.604, 9.59], [3.165, 4.346, 9.59], [-0.974, 10.604, 9.279], [-4.038, 7.867, 9.279], [0.07, 7.867, 9.279], [-2.993, 5.13, 9.279], [1.115, 5.13, 9.279], [-1.948, 2.392, 9.279], [2.16, 2.392, 9.279], [5.224, 5.13, 9.279], [-0.923, 9.055, 7.664], [-3.987, 6.318, 7.664], [0.121, 6.318, 7.664], [-2.942, 3.58, 7.664], [1.166, 3.58, 7.664], [4.23, 6.318, 7.664], [-5.032, 9.055, 7.664], [-1.968, 11.792, 7.664], [-2.988, 9.835, 7.373], [-6.052, 7.097, 7.373], [-1.943, 7.097, 7.373], [1.12, 9.835, 7.373], [-0.899, 4.36, 7.373], [2.165, 7.097, 7.373], [0.146, 1.623, 7.373], [3.21, 4.36, 7.373], [-2.902, 8.299, 5.837], [0.161, 11.036, 5.837], [-1.858, 5.562, 5.837], [1.206, 8.299, 5.837], [-0.813, 2.825, 5.837], [2.251, 5.562, 5.837], [-7.011, 8.299, 5.837], [-3.947, 11.036, 5.837], [-0.903, 9.062, 5.5], [-3.967, 6.325, 5.5], [0.141, 6.325, 5.5], [-2.922, 3.588, 5.5], [1.186, 3.588, 5.5], [4.25, 6.325, 5.5], [-5.012, 9.062, 5.5], [-1.948, 11.799, 5.5], [2.874, 13.731, 15.357], [4.666, 11.6, 15.339], [6.46, 9.534, 15.194], [1.071, 15.796, 15.374], [0.892, 11.887, 15.284], [2.585, 9.774, 15.202], [4.379, 7.752, 15.389], [-0.959, 13.954, 15.337], [4.96, 15.581, 15.337], [6.619, 13.433, 15.404], [8.516, 11.395, 15.341], [3.146, 17.569, 15.227], [3.007, 15.655, 17.344], [4.778, 13.554, 17.358], [6.601, 11.454, 17.324], [8.419, 9.474, 17.334], [0.976, 13.784, 17.329], [2.757, 11.709, 17.318], [4.545, 9.682, 17.334], [6.373, 7.647, 17.345], [-1.077, 11.992, 17.328], [0.722, 9.932, 17.341], [2.492, 7.851, 17.349], [4.352, 5.776, 17.319], [2.875, 13.671, 19.302], [4.686, 11.618, 19.302], [6.496, 9.565, 19.302], [1.064, 15.724, 19.302], [0.832, 11.846, 19.302], [2.643, 9.793, 19.302], [4.454, 7.74, 19.302], [-0.978, 13.899, 19.302], [4.917, 15.496, 19.302], [6.728, 13.443, 19.302], [8.539, 11.39, 19.302], [3.107, 17.548, 19.302], [2.991, 15.61, 21.248], [4.801, 13.557, 21.248], [6.612, 11.504, 21.248], [8.423, 9.451, 21.248], [0.948, 13.785, 21.248], [2.759, 11.732, 21.248], [4.57, 9.679, 21.248], [6.38, 7.626, 21.248], [-1.094, 11.96, 21.248], [0.717, 9.907, 21.248], [2.527, 7.854, 21.248], [4.338, 5.801, 21.248]]}, "notes_on_the_results": {"warnings": ["By PET-MAD's energies of known phases, these two would react, by 0.05 eV an atom. This is their contact before any new phase has grown."]}, "run_times": ["search of a film's placings with PET-MAD (128 atoms): 65 s on 16 vCPUs (AMD EPYC).", "r²SCAN+rVV10 relaxation of a slab, 5 runs (48 to 128 atoms): 30 to 444 s each on 16 vCPUs (AMD EPYC)."]}